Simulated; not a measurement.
{"formula": "TlAgMnBr5", "space_group": "C2/c", "property": "electric field gradients and quadrupole couplings", "method": {"name": "r²SCAN+U+rVV10 (U = 1.7 eV on Mn)", "program": "dft", "known_error": "In our tests on 74 crystals, none a known magnet or with a U, 83 quadrupole couplings lay typically 10% from the measured ones, but small ones can be far off, and in four salts with nearly degenerate d orbitals Fe's Mössbauer splittings were mostly 1.6 to 3 times too large."}, "notes": ["The gradients are for atoms at rest. Vzz is the tensor's principal value of largest size. A coupling is the size of eQVzz/h, for the isotope's tabulated quadrupole moment Q (Stone, IAEA, INDC(NDS)-0833, 2021). A site's number counts its element's sites in the structure's order.", "Spin–orbit coupling is left out, which can move the gradients at and beside Tl. In our tests it moved some heavy elements' by next to nothing, and Bi's in Bi₂Se₃ by over half.", "We haven't compared a gradient at Tl with measurement, so the known error doesn't cover it.", "The gradients are those of the magnetic state, whose order, uneven filling of the orbitals or slight distortion can give a site a gradient or an asymmetry that the structure's symmetry forbids. Where it makes a site's atoms differ, the largest is given. An NQR line leaves out the hyperfine field of that order, which would split it.", "The remaining notes are on the crystal's structure and ground state.", "r²SCAN+U+rVV10 can choose the wrong magnetic order, or give one to a crystal that really has none."], "caution": "Some of these results are doubtful; see the notes after them.", "values": {"sites": {"Tl": {"Vzz_1e21_V_per_m2": 9.58, "asymmetry": 0.26}, "Ag": {"Vzz_1e21_V_per_m2": 3.33, "asymmetry": 0.68}, "Mn": {"Vzz_1e21_V_per_m2": 0.76, "asymmetry": 0.59, "isotope": "55Mn", "quadrupole_coupling_size_MHz": 6.07, "highest_NQR_line_MHz": 1.72}, "Br1": {"Vzz_1e21_V_per_m2": 29.7, "asymmetry": 0.44, "Vzz_axis": "along c", "isotope": "79Br", "quadrupole_coupling_size_MHz": 222, "highest_NQR_line_MHz": 114}, "Br2": {"Vzz_1e21_V_per_m2": 25.6, "asymmetry": 0.14, "Vzz_axis": "at 17° to its shortest bond (to Ag)", "isotope": "79Br", "quadrupole_coupling_size_MHz": 191, "highest_NQR_line_MHz": 96.0}, "Br3": {"Vzz_1e21_V_per_m2": 29.4, "asymmetry": 0.35, "Vzz_axis": "at 22° to its shortest bond (to Mn)", "isotope": "79Br", "quadrupole_coupling_size_MHz": 219, "highest_NQR_line_MHz": 112}}}, "structure": {"cell": {"a": 8.216, "b": 12.592, "c": 9.852, "beta": 108.49}, "sites": [["Tl", "4e", 0, 0.3312, 0.25], ["Ag", "4e", 0, 0.6674, 0.25], ["Mn", "4a", 0, 0, 0], ["Br", "4e", 0, 0.0691, 0.25], ["Br", "8f", 0.0799, 0.1996, 0.5779], ["Br", "8f", 0.1798, 0.4577, 0.9551]], "relaxed_in": "r²SCAN+U+rVV10 (U = 1.7 eV on Mn)", "starting_structure": "a calculated one from the Alexandria database"}, "ground_state": {"method": "r²SCAN+U+rVV10", "program": "dft", "energy_above_hull_meV_per_atom": 95, "magnetic_order": "ferromagnetic"}, "notes_on_the_results": {"notes": ["By Löwdin's projections, Br1's p orbital along the axis of Vzz holds 1.69 electrons, and the two across it 1.90 each on average; Br2's p orbital along the axis of Vzz holds 1.72 electrons, and the two across it 1.87 each on average; Br3's p orbital along the axis of Vzz holds 1.67 electrons, and the two across it 1.88 each on average. These counts move charge from anions to cations, so they compare only between sites with like neighbours, and to about 0.03 electron. In our tests such counts followed large changes of a gradient, but not always those of about 10%.", "At Tl, Ag and Mn, a coarser mesh of k-points may change the gradient by up to a quarter, or by 0.04 × 10²¹ V/m² where it is small.", "The remaining notes are on the crystal's structure and ground state.", "The electrons with a U may settle in several states, and this is the lowest that a search found in this cell.", "The crystal comes out as a metal with its U, which suits insulators: a U favours moments, and an order of charges or orbitals that would open a gap can be missed."]}, "run_times": {"this_property": ["r²SCAN+U+rVV10 single point with electric field gradients, 2 runs (16 atoms, spin-polarised): 1.7 min (192 k-points) and 2.9 min (420 k-points) on 16 vCPUs (Intel Xeon).", "r²SCAN+U+rVV10 single point (16 atoms, 192 k-points, spin-polarised): 1.8 min on 16 vCPUs (Intel Xeon).", "Together these used 1.7 vCPU-hours."]}}